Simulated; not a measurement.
{"formula": "MgCuP", "space_group": "P4/nmm", "property": "refractive index and optical absorption", "method": {"name": "r²SCAN by independent particles, moved to HSE06's gap, without excitons, local fields, phonons or spin–orbit coupling", "program": "dft", "known_error": "In our tests on 54 crystals with direct gaps over 1.2 eV, it missed the refractive index measured below the gap by 3% on average, while Abbe numbers were about a quarter too high, and absorption near the edge was often only half the measured."}, "notes": ["The onsets share the error of HSE06's gap. In our tests on 80 compounds of Cu or Ag, HSE06 missed the measured gap by 0.35 eV on average, and was usually too narrow."], "caution": "Some of these results are doubtful; see the notes after them.", "values": {"refractive_index_at_long_wavelengths": 3.51, "electronic_permittivity": 12.3, "refractive_index_at_589_nm": 4.38, "refractive_index_at_589_nm_by_polarisation": {"across c": 4.35, "along c": 4.48}, "birefringence_at_long_wavelengths": 0.066, "birefringence_at_589_nm": 0.137, "abbe_number": null, "onset_of_direct_absorption_at_1_per_μm_eV": 1.3, "onset_above_band_gap_eV": 0.63, "onset_of_direct_absorption_at_10_per_μm_eV": 2.07, "direct_absorption_at_589_nm_per_μm": 13, "efficiency_of_an_ideal_solar_cell_0.5_μm_thick_by_direct_absorption_percent": 12.0}, "structure": {"origin_choice": 2, "cell": {"a": 3.827, "c": 6.129}, "sites": [["Mg", "2c", 0.25, 0.25, 0.3325], ["Cu", "2a", 0.75, 0.25, 0], ["P", "2c", 0.25, 0.25, 0.7529]], "relaxed_in": "r²SCAN", "starting_structure": "a calculated one from the Alexandria database"}, "ground_state": {"method": "r²SCAN", "program": "dft", "energy_above_hull_meV_per_atom": 19, "magnetic_order": "none"}, "notes_on_the_results": {"notes": ["Every transition is moved up by 0.32 eV, which makes the least direct gap 1.22 eV, as in HSE06. The band gap in HSE06 is 0.67 eV, and without phonons nothing is absorbed between the two.", "The transition across r²SCAN's least direct gap, at Γ, is allowed: its Kane energy 2|p|²/m is 5.2 eV, as a mean over polarisations (7.7 across c and 0.00 along c). That is summed over the 2 transitions within about 0.03 eV of the lowest.", "Some polarisation reaches 1 per μm at 1.25 eV, and at 2.02 eV all of them do, a spread of 0.77 eV. By axis, it is first reached at 1.25 eV across c and 2.02 eV along c.", "Up to 8 eV, the mean ε₂, smoothed, has a peak of 22 at 4.4 eV.", "Light of 589 nm lies above the direct gap, so the index there is the real part of a complex one, which we haven't tested and which can change fast with the wavelength. The mean index rises by 0.3020 from 656 to 486 nm, for an Abbe number of 11.1, which doesn't count, since the crystal absorbs at or near those wavelengths.", "Sunlight (AM1.5G) offers 61.1 mA/cm² above the band gap of 0.67 eV, of which a film 500 nm thick on a mirror, with no reflection at its front, absorbs 34.3. With only the radiative loss of a perfect absorber with that gap, a film's efficiency would be 12.0%. That counts only direct absorption. With so indirect a gap a real film also absorbs with a phonon's help, as silicon does, and could be far more efficient.", "The remaining notes are on the crystal's structure and ground state.", "The crystal lies 19 meV per atom above another structure of this formula, one from the Materials Project in space group Pnma.", "In r²SCAN, a gap as narrow as this crystal's is often half the real one, or less."]}, "run_times": {"this_property": ["HSE06 single point with band energies (6 atoms, 245 k-points, bands at 5 k-points): 57 s on 16 vCPUs (AMD EPYC).", "r²SCAN single point with independent-particle optics, 2 runs (6 atoms, 384 k-points): 9 s (1 k-point for the optics, 9 empty bands) and 2.5 min (20 empty bands) on 4 vCPUs (Intel Xeon).", "Together these used 26 vCPU-minutes."]}}